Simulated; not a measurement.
{"formula": "FeIr", "space_group": "Pnma", "property": "electric field gradients and quadrupole couplings", "method": {"name": "r²SCAN", "program": "dft", "known_error": "These runs use the DFT code's usual PAW data, as the ground state did."}, "notes": ["The gradients are for atoms at rest. Vzz is the tensor's principal value of largest size. A coupling is the size of eQVzz/h, for the isotope's tabulated quadrupole moment Q (Stone, IAEA, INDC(NDS)-0833, 2021).", "Spin–orbit coupling is left out, which can move the gradients at and beside Ir. In our tests it moved some heavy elements' by next to nothing, and Bi's in Bi₂Se₃ by over half.", "The remaining notes are on the crystal's structure and ground state.", "r²SCAN puts the magnetic metals Cr, Fe and Co too low in energy beside many of their compounds, so one that has been made can seem unstable, most of all where that element is among its competing phases.", "r²SCAN can give a metal moments that are too large, or that the real one lacks, and can choose the wrong order."], "caution": "Some of these results are doubtful; see the notes after them.", "structure": {"cell": {"a": 4.697, "b": 4.29, "c": 5.232}, "sites": [["Fe", "4c", 0.0885, 0.25, 0.1288], ["Ir", "4c", 0.0959, 0.25, 0.6303]], "relaxed_in": "r²SCAN", "starting_structure": "a calculated one from the Alexandria database"}, "values": {"sites": {"Fe": {"Vzz_1e21_V_per_m2": 1.17, "asymmetry": 0.58}, "Ir": {"Vzz_1e21_V_per_m2": -4.86, "asymmetry": 0.67, "isotope": "191Ir", "quadrupole_coupling_size_MHz": 96.0, "highest_NQR_line_MHz": 51.4}}}, "ground_state": {"method": "r²SCAN", "program": "dft", "energy_above_hull_meV_per_atom": 118, "magnetic_order": "antiferromagnetic"}, "notes_on_the_results": {"notes": ["By Löwdin's projections in the DFT code, Ir's d orbitals hold 8.04 electrons, and dxy + dx²−y² − (dxz + dyz)/2 − dz² is +0.03, with z along the axis of Vzz. These counts move charge from anions to cations, so they compare only between sites with like neighbours, and to about 0.03 electron. A positive imbalance makes Vzz more positive, but uneven p orbitals, which aren't counted, often outweigh it.", "The gradient at Ir is less sure than the known error says.", "At Fe, a coarser mesh of k-points may change the gradient by up to a quarter, or by 0.04 × 10²¹ V/m² where it is small.", "The gradients are those of the magnetic state, whose order, uneven filling of the orbitals or slight distortion can give a site a gradient or an asymmetry that the structure's symmetry forbids. Where it makes a site's atoms differ, the largest is given. Vzz runs from −4.86 to +4.06 at Ir and from +0.62 to +1.17 at Fe. An NQR line leaves out the hyperfine field of that order, which would split it.", "The remaining notes are on the crystal's structure and ground state.", "The crystal lies 118 meV per atom above another structure of this formula, one built by analogy with a form of FeRh, in space group Pm-3m.", "In its magnetic order, a distortion strains the crystal by up to 0.7% and shifts atoms by up to 0.02 Å, which is averaged out in the structure that is given."]}, "run_times": {"this_property": ["r²SCAN single point with electric field gradients (16 atoms, 882 k-points, spin-polarised): 5.7 min on 16 vCPUs (Intel Xeon).", "r²SCAN single point with electric field gradients on a coarser k-mesh as a check (16 atoms, 432 k-points, spin-polarised): 79 s on 16 vCPUs (Intel Xeon).", "r²SCAN single point (16 atoms, 432 k-points, spin-polarised): 1.9 min on 16 vCPUs (AMD EPYC).", "Together these used 2.4 vCPU-hours."]}}